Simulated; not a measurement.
{"formula": "Tb6IrBr10", "space_group": "P-1", "property": "magnetic ground state among collinear orders", "method": {"name": "r²SCAN+rVV10", "program": "our DFT code", "known_error": "On insulators without a U in our tests, it told rightly whether a magnet has a net moment or is an antiferromagnet in 124 of 135, missed measured ordered moments by 0.4 μB on average, and gave an order to 9 of 22 that really have none. Its competing phases and elements may have used one too. Put on one zero, their energies agreed within 0.13 meV per atom in nine of ten, but about one magnetic run in fifty ended in another state."}, "notes": ["The moments are spins alone, and a site's is that within a sphere whose radius is about 0.4 of its atom's shortest bond.", "A label such as Tb1 counts that element's sites, in the structure's order.", "The values with spin–orbit coupling rest on a further run, with no atom moved and the spins started along c. All the others leave it out. That run, and the one without it on the same k-points, are VASP's in r²SCAN, since our DFT code can't add it with our PAW files that hold 4f electrons in the core. VASP's hold them there too.", "Tb is calculated as trivalent, with its 4f electrons held in the core, so their moment and levels are left out. Its PAW file is pslibrary's, regenerated with an added f projector that was set by agreement with VASP.", "The ground state's values with spin–orbit coupling are our DFT code's without it, plus the changes that VASP finds in r²SCAN, since our DFT code can't add it with our PAW files that hold 4f electrons in the core."], "caution": "Some of these results are doubtful; see the notes after them.", "structure": {"cell": {"a": 7.26, "b": 9.02, "c": 9.124, "alpha": 108.94, "beta": 97.29, "gamma": 106.22}, "sites": [["Tb", "2i", 0.0259, 0.7, 0.9069], ["Tb", "2i", 0.1251, 0.0439, 0.7456], ["Tb", "2i", 0.3753, 0.144, 0.1849], ["Ir", "1a", 0, 0, 0], ["Br", "2i", 0.0902, 0.3714, 0.8217], ["Br", "2i", 0.1968, 0.7292, 0.6386], ["Br", "2i", 0.2676, 0.088, 0.4637], ["Br", "2i", 0.3681, 0.4695, 0.2784], ["Br", "2i", 0.4483, 0.8172, 0.0871]], "relaxed_in": "r²SCAN+rVV10", "starting_structure": "a calculated one from the Materials Project"}, "values": {"magnetic_order_without_4f_moments": "ferromagnetic", "kind_of_order_is_decided_in_this_method": false, "net_moment_without_4f_moments_μB_per_formula_unit": 1.0, "magnetisation_without_4f_moments_T": 0.022, "site_moments_without_4f_moments_μB": {"Tb1": 0.05, "Tb2": 0.05, "Tb3": 0.04, "Ir": -0.04}, "with_spin_orbit": {"net_spin_moment_without_4f_moments_μB_per_formula_unit": 0.87}, "without_it_on_the_same_k_points": {"net_spin_moment_without_4f_moments_μB_per_formula_unit": 1.0}, "list_of_orders": [{"order": "parallel spins", "energy_meV_per_magnetic_atom": 0}, {"order": "no moments", "energy_meV_per_magnetic_atom": 12.2}]}, "ground_state": {"method": "r²SCAN+rVV10", "program": "our DFT code", "energy_above_hull_meV_per_atom": 0}, "notes_on_the_results": {"notes": ["By their coarse meshes of k-points, the list's energies can be several meV off.", "Its only moments lie outside the 4f shells of Tb. The real crystal's order would be set by the 4f moments, which are left out.", "The magnetic order is undecided, since no order with opposed spins was tried. The values are for parallel spins. The pairs that Br bridges at over 140° are Tb–Br–Tb at 5.89 Å (174 to 176°) and 5.98 Å (175°), all parallel.", "This is the lowest state found from two collinear starts. The list's distances and energies, per Tb or Ir atom, are from rougher runs with fewer k-points, on the structure relaxed from parallel spins. With the two compared states relaxed and with the full k-points, the best other state lies 10.7 meV per Tb or Ir atom higher.", "The ground state's band edges weren't searched for again with spin–orbit coupling, so its gap with that may be too wide.", "In r²SCAN+rVV10, a gap as narrow as this crystal's is often half the real one, or less."]}}